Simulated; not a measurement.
{"formula": "BiGa2S4", "space_group": "P4/nnc", "property": "point defect", "of": {"defect": "N on S's site"}, "method": {"name": "HSE06 supercell at one k-point, with the atoms held where r²SCAN left them after a search in PBEsol, and corrected for its size", "program": "VASP 6.6.1, with our DFT code for the band gap and the permittivities, and pydefect 0.10.1 for the correction", "known_error": "Only two deep acceptors' levels were checked, which were 0.06 and 0.13 eV deeper than measured; it binds localised holes less deeply than our study in r²SCAN, by up to 2 eV in the widest gaps."}, "notes": ["Charges from +1 to −1 were calculated, in a supercell of 56 atoms whose images lie 10.7 Å apart. There, at one mean-value k-point, away from Γ, VASP relaxed nine defect structures with PBEsol, and then, with r²SCAN, the best at each charge that the defect held. A relaxation stops, often at its first step in the second functional, once it is predicted to gain under 4 meV more in the first or 8 meV in the second, and that gain is counted. One that runs out of steps may have up to 50 meV left. The size correction (after Kumagai and Oba) uses a static permittivity of 9.1 to 17.3 by axis.", "Only the nearest neighbours are listed, so longer bonds may be left out.", "In such a compound of Bi, HSE06's gap may be too wide as well as too narrow, and the levels' depths err with it.", "The remaining notes are on the crystal's structure and ground state.", "Without spin–orbit coupling, the gap in r²SCAN of a compound of Pb, Bi or Po can be far wider than the real one, as it is in PbTe and Bi₂Te₃.", "With spin–orbit coupling a gap in r²SCAN is usually too narrow, so it needn't be nearer the real one than the gap without."], "values": {"host_band_gap_eV": 3.3, "stable_charges": [1, -1], "further_charges_may_be_stable": true, "transition_levels": [{"charges": "+1/-1", "above_valence_band_eV": 0.69, "below_conduction_band_eV": 2.61}]}, "structure": {"origin_choice": 2, "cell": {"a": 7.594, "c": 12.113}, "sites": [["Bi", "4e", 0.25, 0.25, 0.1201], ["Ga", "4c", 0.25, 0.75, 0.75], ["Ga", "4d", 0.25, 0.75, 0], ["S", "16k", 0.0891, 0.5903, 0.6252]], "relaxed_in": "r²SCAN", "starting_structure": "a calculated one from the Materials Project"}, "ground_state": {"method": "r²SCAN", "program": "our DFT code", "energy_above_hull_meV_per_atom": 0, "magnetic_order": "none"}, "notes_on_the_results": {"notes": ["VASP then ran HSE06 on four of the defect's structures and on the perfect cell, with the atoms held. Those are the states that were stable in r²SCAN or might become so, and the hybrid hasn't tested any other charge. The valence-band top is the perfect cell's highest level, moved by r²SCAN's step from its k-point to the true top, and the gap of 3.3 eV is HSE06's by our DFT code. These values leave out spin–orbit coupling, which narrows the ground state's gap by 0.84 eV.", "As the Fermi level rises through the gap, the defect's charge goes from +1 to −1. (+1/−1) lies 0.69 eV above the valence-band top and 2.61 eV below the conduction-band bottom. It takes more than one electron at once, but there the charge 0 lies 0.04 eV higher, so near that a negative U isn't shown.", "Counting from the valence-band top, the study from r²SCAN's energies, in the same gap, has (+1/0) at 0.63 eV; (0/−1) at 0.79 eV. That study's energy at a charge of 0 isn't plain r²SCAN's, whose self-interaction tends to spread a carrier. The trapped hole's energy is taken from its orbital, as calculated in the same structure without that carrier.", "At a charge of −1, it has 2 Ga at 1.90 Å and 1 Bi at 2.19 Å, where S had 2 Ga at 2.29 Å, and lies 0.5 Å off the site. At a charge of +1, it has 2 Ga at 1.93 Å and 1 Bi at 2.14 Å, where S had 2 Ga at 2.29 Å, and lies 0.4 Å off the site, and 2 Bi atoms have moved 0.9 to 1.1 Å off their sites.", "With self-interaction taken out, the study in r²SCAN traps a hole 0.79 eV from the valence-band top, at a charge of 0. Methods can differ by half an eV or more on such a carrier, even on one structure."]}, "run_times": {"this_property": ["Our DFT code, r²SCAN single point (28 atoms, 18 k-points): 13 s on 4 vCPUs (Intel Xeon 6975P-C).", "Our DFT code, HSE06 single point with band energies (28 atoms, 18 k-points, bands at 4 k-points): 2.9 min on 32 vCPUs (AMD EPYC).", "Our DFT code, r²SCAN single point with band energies (28 atoms, 32 k-points, bands at 4 k-points): 20 s on 4 vCPUs (Intel Xeon 6975P-C).", "Our DFT code, r²SCAN DFPT Γ-point phonons, permittivity and Born charges with their ground state (28 atoms, 18 k-points, further k-points of its own for the field's response): 98 s on 16 vCPUs (AMD EPYC).", "pydefect, finite-size charge corrections, 39 runs: 2 to 5 s each on 4 vCPUs, summing to 2.0 min.", "Its runs, timed or not, include those on the perfect crystal, and the semilocal search for the defect's structures."]}}